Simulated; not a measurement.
{"formula": "Y7Pd2Se2", "space_group": "Imm2", "property": "plasma frequency and Fermi velocity", "method": {"name": "r²SCAN", "program": "The DFT code and BoltzTraP2 26.3.1", "known_error": "In our tests on 28 metals, its plasma frequencies missed the measured ones by 13% in the median and were mostly too high, most of all in the magnets Fe and FeSn, at 1.7 and 2.6 times the measured."}, "notes": ["BoltzTraP2 interpolated the bands from 144 irreducible k-points. The sums over the Fermi surface are at 300 K, without spin–orbit coupling. The plasma frequency is Drude's, unscreened. All electrons are taken to have one mean free path λ, which isn't calculated. Correlations that make electrons heavier are left out.", "These are the figures of the magnetic order that is given, and can change much with that order."], "caution": "The crystal's structure or ground state is in some doubt; see the notes after the results.", "values": {"plasma_frequency_eV": 1.87, "rms_fermi_velocity_1e5_m_per_s": 2.38, "resistivity_times_mean_free_path_1e-16_ohm_m2": 36.0, "lowest_plasma_frequency_eV": 1.02, "highest_plasma_frequency_eV": 2.77, "resistivity_times_mean_free_path_along_best_axis_1e-16_ohm_m2": 17.8, "resistivity_times_mean_free_path_along_worst_axis_1e-16_ohm_m2": 96.4, "spin_polarisation_of_current_percent": 40}, "structure": {"cell": {"a": 3.881, "b": 15.317, "c": 9.543}, "sites": [["Y", "2a", 0, 0, 0], ["Y", "4d", 0, 0.1195, 0.4048], ["Y", "4d", 0, 0.3151, 0.6105], ["Y", "4d", 0, 0.3651, 0.2513], ["Pd", "4d", 0, 0.2406, 0.9129], ["Se", "2a", 0, 0, 0.6523], ["Se", "2b", 0, 0.5, 0.7506]], "relaxed_in": "r²SCAN", "starting_structure": "a calculated one, made by putting other elements into a structure from the Materials Project or the Crystallography Open Database and relaxing it with the learned potential PET-OMat"}, "ground_state": {"method": "r²SCAN", "program": "dft", "energy_above_hull_meV_per_atom": 22, "magnetic_order": "ferromagnetic", "kind_of_order_is_decided_in_this_method": false}, "notes_on_the_results": {"notes": ["The plasma frequency is 2.77 eV along a, 1.35 along b and 1.02 along c, with a root mean square of 1.87.", "The resistivity times λ is 17.8 × 10⁻¹⁶ Ω m² along a, 59.9 along b and 96.4 along c, with a harmonic mean of 36.0.", "The mean plasma frequency is 1.57 eV for the majority spin and 1.03 eV for the minority spin, which add in squares. In these sums the two spins have 0.41 and 0.20 states per eV and atom, with root-mean-square velocities of 2.44 and 2.27 × 10⁵ m/s. With one relaxation time, the current's spin polarisation is 40%, in favour of the majority spin.", "The remaining notes are on the crystal's structure and ground state.", "The magnetic order is undecided, since the lowest states are too close to rank with confidence. DFT often gives a metal weak moments that the real one lacks, so this one's may not be real."]}, "run_times": {"this_property": ["r²SCAN single point with band energies, 3 runs (11 atoms, 320 k-points, spin-polarised): from 1.7 min (bands at 144 k-points) to 3.1 min (bands at 320 k-points) on 16 vCPUs (AMD EPYC), summing to 6.5 min.", "BoltzTraP2, band interpolation and Boltzmann transport, 2 runs (11 atoms, 16 bands): 3 s (60 irreducible k-points) and 3 s (144 irreducible k-points) on 4 vCPUs (AMD EPYC).", "Together these used 1.7 vCPU-hours."]}}